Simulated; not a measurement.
{"formula": "Rb2Ag2PuS4", "space_group": "C2/m", "property": "relaxed structure and formation energy", "method": {"name": "r²SCAN+rVV10", "program": "dft", "known_error": "On compounds of Pa to Cm in our tests, with or without rVV10, it missed over 50 measured formation enthalpies by 0.07 to 0.08 eV per atom and 147 volumes by 2.2% on average."}, "notes": ["A learned potential took the relaxation's first steps, and DFT finished it. No distortion of lower symmetry was looked for, except any that an order of spins or orbitals brings, so the crystal may be unstable against one.", "The values with spin–orbit coupling rest on a further run, with no atom moved and the spins started along c. All the others leave it out. With Pa to Cm we haven't tested the coupling's effect on the formation energy against measurement, and it can differ much between functionals and between programs.", "The hull is built from a list of measured and predicted phases of these elements, in the same method. Most of those were relaxed by a learned potential and then loosely by DFT, which in a few left the potential's cell as it was.", "In our tests the cohesive energies of 22 transition metals missed by 0.4 eV per atom on average, and a compound carries its elements' errors in proportion.", "In our tests the cohesive energies of Th to Cm missed by up to 1 eV per atom.", "The density takes Pu's mass number as 244.", "A label such as S1 counts that element's sites, in the structure's order.", "The formation energy is relative to bcc Rb, fcc Ag, distorted δ-Pu (not its usual form, antiferromagnetic in r²SCAN+rVV10, unlike the real metal) and orthorhombic S₈.", "Our list of phases has no other structure of this formula, so none was compared.", "A partly filled 5f shell has several states in r²SCAN, and a calculation can end in one that is up to 0.1 eV per atom above the lowest, with another gap and another ranking of the magnetic orders.", "The moments on plutonium are the spins alone, without the orbital moment, which opposes the spin and is usually as large or larger. The real moments on plutonium, and their order, may be quite different, or they may vanish. With five 5f electrons plutonium's real moment is about 1 μB at most, and with six it is zero, so a larger spin here doesn't mean a larger real moment.", "Plutonium has no stable isotope, so this crystal is radioactive.", "With spin–orbit coupling a gap in r²SCAN+rVV10 is usually too narrow, so it needn't be nearer the real one than the gap without.", "r²SCAN+rVV10 can choose the wrong magnetic order, or give one to a crystal that really has none."], "caution": "Some of these results are doubtful; see the notes after them.", "values": {"formation_energy_eV_per_atom": -1.229, "energy_above_hull_meV_per_atom": 0, "cohesive_energy_eV_per_atom": 3.9, "band_gap_eV": 0.51, "gap_is_direct": false, "least_direct_gap_eV": 0.74, "density_g_per_cm3": 5.59, "volume_Å3_per_atom": 25.04, "magnetic_order": "antiferromagnetic", "kind_of_order_is_decided_in_this_method": false, "net_moment_μB_per_formula_unit": 0.0, "formation_energy_with_spin_orbit_eV_per_atom": -1.234, "band_gap_with_spin_orbit_eV": 0.4, "dimensions_of_bonding": 3, "is_polar": false, "nearest_neighbours_Å": {"Ag–S": 2.51, "Pu–S": 2.72, "Rb–S": 3.34}, "neighbours": {"Rb": "7 S at 3.34 to 3.50 Å", "Ag": "4 S (1 at 2.51, 2 at 2.58 and 1 at 2.67 Å) and 2 Ag at 2.87 Å [AgS₄ tetrahedron, angles 104 to 115°]", "Pu": "6 S (2 at 2.72 and 4 at 2.76 Å) [PuS₆ octahedron, angles 84 to 96°]", "S1": "3 Ag (2 at 2.58 and 1 at 2.67 Å), 1 Pu at 2.72 Å and 3 Rb (1 at 3.34 and 2 at 3.37 Å)", "S2": "1 Ag at 2.51 Å, 2 Pu at 2.76 Å and 4 Rb (2 at 3.47 and 2 at 3.50 Å)"}, "shortest_distances_of_other_pairs_Å": {"Ag–Pu": 3.43, "Rb–Ag": 3.67, "Rb–Rb": 3.81}, "lowest_mixture_of_other_formulas": [{"formula": "RbAgPuS3", "space_group": "Cmcm", "share_of_atoms": 0.444, "formation_energy_eV_per_atom": -1.415, "structure_is_by_analogy": true}, {"formula": "Rb2Ag4S3", "space_group": "C2/m", "share_of_atoms": 0.333, "formation_energy_eV_per_atom": -0.6, "structure_is_from": "the Materials Project"}, {"formula": "Rb2PuS3", "space_group": "C2/m", "share_of_atoms": 0.222, "formation_energy_eV_per_atom": -1.693, "structure_is_from": "Alexandria"}], "energy_above_that_mixture_meV_per_atom": -24}, "structure": {"cell": {"a": 14.951, "b": 4.115, "c": 7.789, "beta": 109.85}, "sites": [["Rb", "4i", 0.1348, 0, 0.5667], ["Ag", "4i", 0.3199, 0, 0.0201], ["Pu", "2a", 0, 0, 0], ["S", "4i", 0.1903, 0, 0.1864], ["S", "4i", 0.4896, 0, 0.2283]], "relaxed_in": "r²SCAN+rVV10", "before_relaxation": {"source": "a calculated one from the Alexandria database", "space_group": "C2/m", "cell": {"a": 15.085, "b": 4.155, "c": 7.912, "beta": 109.56}, "sites": [["Rb", "4i", 0.1356, 0, 0.5666], ["Ag", "4i", 0.3214, 0, 0.0187], ["Pu", "2a", 0, 0, 0], ["S", "4i", 0.1895, 0, 0.1834], ["S", "4i", 0.4904, 0, 0.224]]}}, "notes_on_the_results": {"notes": ["Through its 4 S, Ag shares edges with 2 Ag and 2 Pu, and corners with 2 Ag (Ag–S–Ag 106°) and 1 Pu. Through its 6 S, Pu shares edges with 4 Ag and 2 Pu, and corners with 2 Ag. That count leaves out Rb.", "The magnetic order is undecided, since the lowest states are too close to rank with confidence.", "Its gap is called direct or indirect in the zone of the magnetic cell, which is twice as large as the crystal's primitive cell and folds its bands. r²SCAN puts the filled 5f levels of plutonium too high and the empty ones too low, so the real gap may be much wider than r²SCAN's."]}, "run_times": {"relaxation_and_ground_state": ["The learned potential PET-OMat, first guess at the structure, which DFT may not use (9 atoms): 10 s on 4 vCPUs (AMD EPYC).", "r²SCAN+rVV10 single point, 2 runs (9 atoms, spin-polarised): 57 s (80 k-points, light settings) and 91 s (48 k-points) on 4 vCPUs (Intel Xeon).", "r²SCAN+rVV10 single point, 16 runs (spin-polarised): from 11 s (9 atoms, 98 k-points, light settings) to 2.8 min (36 atoms, 36 k-points, light settings) on 16 vCPUs (Intel Xeon), summing to 14 min.", "r²SCAN+rVV10 relaxation (9 atoms, 80 k-points, spin-polarised, 8 steps): 2.3 min on 16 vCPUs (Intel Xeon).", "r²SCAN+rVV10 single point with band energies, 3 runs (18 atoms, spin-polarised): from 1.7 min (36 k-points, bands at 10 k-points) to 3.0 min (108 k-points, bands at 112 k-points) on 16 vCPUs (Intel Xeon), summing to 6.6 min.", "r²SCAN+rVV10+SOC single point with band energies, 2 runs (18 atoms, 36 k-points): 6.5 min (bands at 10 k-points) and 40 min (with a search for the band edges over many further k-points) on 16 vCPUs (Intel Xeon).", "Together these used 19 vCPU-hours."]}}